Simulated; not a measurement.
{"formula": "Co2ZnGa", "space_group": "I4/mmm", "property": "optical response and colour of a metal", "method": {"name": "r²SCAN", "program": "dft", "known_error": "In our tests on 21 metals, its reflectance near 633 nm missed the measured one by 4 percentage points in the median, but by 19 to 28 in copper, TiN and AuAl₂, and in an earlier test by 38 in VN."}, "notes": ["The spectrum is that of independent particles, without local fields or spin–orbit coupling. The free electrons' damping isn't calculated, but taken as 0.1 eV. The transitions between bands are smeared by 0.1 eV, and their lifetimes, which would smooth peaks and dips, are left out.", "A reflectance is a flat surface's at normal incidence, and the colour is that of its mirror reflection in daylight. They and ε are means over polarisations. The film is free-standing and has that mean ε, and the sunlight is AM1.5G. The sphere is far smaller than the wavelength, and a value for a range is a mean over photon energy.", "These are the figures of the magnetic order that is given, and can change much with that order. The plasma energy and colour can be far off if the moments are false.", "The lowest plasmon is taken as the first energy at which ε₁ rises through zero with an ε₂ under 2, or under 5 if that zero is sharp. The strongest peak of energy loss can lie far higher. Over 8 eV ε₁ often grazes zero, so the plasmon can be many eV wide, and another zero could have counted. Its energy hasn't been tested against measurement.", "The remaining notes are on the crystal's structure and ground state.", "r²SCAN puts the magnetic metals Cr, Fe and Co too low in energy beside many of their compounds, so one that has been made can seem unstable, most of all where that element is among its competing phases.", "r²SCAN can give a metal moments that are too large, or that the real one lacks, and can choose the wrong order."], "caution": "The crystal's structure or ground state is in some doubt; see the notes after the results.", "structure": {"cell": {"a": 3.971, "c": 5.958}, "sites": [["Co", "4d", 0, 0.5, 0.25], ["Zn", "2a", 0, 0, 0], ["Ga", "2b", 0, 0, 0.5]], "relaxed_in": "r²SCAN", "starting_structure": "a calculated one from the Open Quantum Materials Database"}, "values": {"unscreened_plasma_energy_of_free_electrons_eV": 4.03, "least_unscreened_plasma_energy_over_polarisations_eV": 3.71, "polarisation_of_plasmon_and_onset": "across c", "lowest_plasmon_eV": 16.0, "interband_onset_eV": null, "reflectance_percent": {"450 nm": 47, "550 nm": 53, "633 nm": 54, "650 nm": 54}, "permittivity_at_633_nm": {"ε1": 0.65, "ε2": 20}, "interband_ε2": {"0.5 eV": 25, "0.75 eV": 32, "1 eV": 30, "1.25 eV": 27, "1.5 eV": 26, "2 eV": 19, "3 eV": 11, "5 eV": 13}, "colour_CIELAB": {"L*": 77, "a*": -1, "b*": 5, "C*": 5}, "sunlight_absorbed_by_an_opaque_piece_percent": 45, "daylight_through_a_10_nm_film_percent": 24, "width_of_hyperbolic_range_eV": 0.0, "absorption_of_a_small_sphere_in_water_um2_per_um3": {"400 to 700 nm": 17, "700 to 1350 nm": 5.4}, "mean_interband_ε2_from_800_to_2500_nm": 28}, "ground_state": {"method": "r²SCAN", "program": "dft", "energy_above_hull_meV_per_atom": 49, "magnetic_order": "antiferromagnetic"}, "notes_on_the_results": {"notes": ["The free electrons' plasma energy is 4.03 eV (4.2 across c and 3.7 along c). The plasmon is given for light polarised across c, where the crystal conducts best. That polarisation's ε₁ first rises through zero at 0.76 eV, but with an ε₂ of 31 that is too damped to count as a plasmon. The lowest zero that is sharp, or has little loss, is the plasmon at 16.00 eV.", "Up to 8 eV, the mean ε₂ of the transitions between bands has local peaks of 33 at 0.8 eV and 14 at 5.1 eV. For light polarised across c, the ε₂ of the transitions between bands is already over 1 at 0.3 eV, the lowest energy that is looked at, so no onset is given. A clear window, in which it stays under 1 just above the plasmon, is looked for only where the plasmon lies under 5 eV.", "At 633 nm, by axis, ε is −1.7 + 18i across c and 5.4 + 24i along c.", "Between 0.5 and 5 eV, a small sphere of it in water absorbs with its most prominent peak at 3.76 eV, where its cross-section for each volume is 44 μm² per μm³ and ε is −0.70 + 6.3i for the polarisation that absorbs most. The sphere's plasmon needs ε₁ near −3.5 and a small ε₂.", "From 2.39 eV to 3.85 eV, ε₁ is negative for one polarisation and positive for another, and that is the widest of several such stretches. But to count as hyperbolic it has to be larger in size than ε₂ in both, and no such range is 0.05 eV wide. Within that stretch it comes nearest at 2.72 eV, where ε is 1.9 + 12i across c and −5.8 + 14i along c.", "The remaining notes are on the crystal's structure and ground state.", "The crystal's relaxation began in space group Fm-3m with 4 atoms in the primitive cell, and didn't keep that symmetry.", "Against the structure on which the magnetic orders were first compared, the lowest one's relaxation strains the crystal by up to 4.9%."]}, "run_times": {"this_property": ["r²SCAN single point with independent-particle optics (8 atoms, 2,916 k-points, 112 bands, k·p interpolation between the k-points, spin-polarised): 97 s on 16 vCPUs (AMD EPYC)."]}}